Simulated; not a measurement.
{"formula": "ScInSe2", "space_group": "R3m", "property": "point defect", "of": {"defect": "interstitial Sc"}, "method": {"name": "r²SCAN+rVV10 supercell at one k-point, searched from several starting structures in PBEsol, corrected for its size, and set against HSE06's band edges", "program": "VASP 6.6.1, with our DFT code for the band edges and the permittivity, and pydefect 0.10.1 for the correction", "known_error": "This sort of defect wasn't checked systematically, but donors' levels deeper than 0.1 eV were 0.4 eV from measured ones on average, and anion vacancies' 0.6 eV; formation energies were 0.5 eV off for Schottky and Frenkel pairs, nearly all in halides, and a like calculation of neutral oxygen vacancies was 0.8 eV off; those tests had no host whose gap r²SCAN closes."}, "caution": "Some of these results are doubtful; see the notes after them.", "structure": {"cell": {"a": 3.869, "c": 23.192}, "sites": [["Sc", "3a", 0, 0, 0], ["In", "3a", 0, 0, 0.168], ["Se", "3a", 0, 0, 0.3999], ["Se", "3a", 0, 0, 0.6007]], "relaxed_in": "r²SCAN+rVV10", "starting_structure": "a calculated one from the Alexandria database"}, "values": {"host_band_gap_eV": 0.4, "stable_charges": [1, 0], "further_charges_may_be_stable": true, "transition_levels": [{"charges": "+1/0", "above_valence_band_eV": 0.39, "below_conduction_band_eV": 0.0, "kind": "shallow donor"}], "formation_energy_with_fermi_level_at_valence_band_top_eV": {"+3": 2.61, "+2": 2.56, "+1": 2.02, "0": 2.42}, "formation_energy_with_fermi_level_in_mid_gap_eV": 2.22, "growth_for_these_energies": {"favours_the_defect": "most", "chemical_potentials_from_elements_at_0_K_eV": {"Sc": -2.98}, "in_equilibrium_with": ["the phases into which the crystal would decompose, in its place", "elemental In", "solid InSe from the Materials Project", "solid Sc₂Se₃ from the Materials Project"]}}, "ground_state": {"method": "r²SCAN+rVV10", "program": "our DFT code", "energy_above_hull_meV_per_atom": 46, "magnetic_order": "none"}, "notes_on_the_results": {"notes": ["Charges from +3 to +1 were calculated, in a supercell of 48 atoms whose images lie 11.2 Å apart. There, at one mean-value k-point, away from Γ, VASP relaxed ten defect structures with PBEsol, and then, with r²SCAN+rVV10, the best at each charge that the defect held. A relaxation stops, often at its first step in the second functional, once it is predicted to gain under 4 meV more in the first or 8 meV in the second, and that gain is counted. One that runs out of steps may have up to 50 meV left. The size correction (after Kumagai and Oba) uses a static permittivity of 31 to 83 by axis. That permittivity may not be converged.", "Aligned by the mean electrostatic potential, HSE06's valence-band top lies 0.08 eV below r²SCAN+rVV10's, and its conduction-band bottom 0.24 eV above r²SCAN+rVV10's, whose gap is 0.08 eV with the supercell's settings. Unless it is said below, a deep level stays put while those edges move, so its depth changes by that edge's shift.", "The level (+1/0) is shallow: no supercell had that charge, and a hydrogen-like model with a calculated band mass of 0.38 free-electron masses binds it by under 0.01 eV.", "At a charge of +1, it has 3 Se at 2.70 to 3.15 Å and 3 In at 2.97 to 3.12 Å, and 2 In atoms have moved 0.9 to 1.1 Å away from it.", "At a charge of +3 it or the atoms near it can rearrange, but the best such structure that was found misses being stable by 0.58 eV where it comes nearest: it has 3 Se at 2.53 Å and 3 In at 2.99 to 3.01 Å.", "These energies put the crystal 46 meV per atom above its competing phases of other formulas, so it is taken as level with them, which narrows the chemical potentials' range or fixes them. From its element at 0 K, whatever else that would form, it costs 2.98 eV less.", "Where Sc has a partly filled d or f shell, its levels are less sure, since r²SCAN misplaces such a shell. No run was made at a charge of 0, so a deeper state there isn't ruled out. No run was made at a negative charge, since the search stops where PBEsol shows no level of the defect's own for more electrons, so such a state isn't ruled out.", "At a charge of +2, where it isn't stable, the last carriers may be the band's own, which only so small a cell holds near the defect. Only its likeliest places were calculated, so a lower one may have been missed. Only the nearest neighbours are listed, so longer bonds may be left out.", "The remaining notes are on the crystal's structure and ground state.", "Another structure of this formula, one built by analogy with a form of TlScSe₂, in space group R-3m, lies 10 meV per atom below the crystal.", "In r²SCAN+rVV10, a gap as narrow as this crystal's is often half the real one, or less."]}, "run_times": {"this_property": ["Our DFT code, r²SCAN single point, 3 runs (4 atoms): from 7 s (100 k-points) to 36 s (2,646 k-points) on 4 vCPUs (AMD EPYC), summing to 52 s.", "Our DFT code, r²SCAN single point with band energies, 3 runs (4 atoms, 256 k-points): from 11 s (bands at 19 k-points) to 20 s (bands at 151 k-points) on 4 vCPUs (AMD EPYC), summing to 43 s.", "Our DFT code, HSE06 single point with band energies (4 atoms, 196 k-points, bands at 2 k-points): 53 s on 16 vCPUs (AMD EPYC).", "Our DFT code, r²SCAN single point with band energies (4 atoms, 256 k-points, bands at 4 k-points): 7 s on 4 vCPUs (AMD EPYC).", "Our DFT code, r²SCAN DFPT Γ-point phonons, permittivity and Born charges with their ground state (4 atoms, 256 k-points, 500-point k-mesh for the density and further k-points of its own for the field's response): 35 s on 16 vCPUs (AMD EPYC).", "Our DFT code, r²SCAN DFPT Γ-point phonons with their ground state (4 atoms, 1,323 k-points): 27 s on 16 vCPUs (AMD EPYC).", "pydefect, finite-size charge corrections, 13 runs: 2 to 4 s each on 4 vCPUs, summing to 34 s.", "Its runs, timed or not, include those on the perfect crystal, and any on an element, but not those behind its hull of competing phases."]}}